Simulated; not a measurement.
{"material": "amorphous Sb₄₁Te₅₉", "family": "selector and phase-change alloys", "design": {"base": "Sb", "second": "Te", "second_percent": 59, "third": null, "third_percent": 0, "fourth": null, "fourth_percent": 0}, "nominal_atomic_percent": {"Sb": 41.0, "Te": 59.0}, "method": "One cell of this glass, which learned potentials quenched from the melt and DFT then relaxed. One cell's values scatter about the glass's. The melts were cooled under a load, which was chosen to bring six trial glasses near their measured densities. So fast a quench leaves more disorder than a real glass has, and the composition may really crystallise or unmix. The cells were relaxed in r²SCAN+rVV10 at one k-point, without spin, first by VASP and then more tightly by our DFT code, which moved this cell's atoms by up to 0.10 Å. The density, the neighbours, the spectrum and HSE06's levels are our DFT code's, of the cells as it left them. The moduli, the formation energy and any dielectric constant are VASP's, of the cells as VASP had left them. A cell counts as relaxed if no force is over 0.15 eV/Å. A learned potential proposes how the ions follow a strain or a field, and directions in which it slides are pinned. That can leave one cell's modulus a fifth too high. The moduli are Voigt's averages, an upper bound. Neighbours are counted within 0.4 Å of the sum of their covalent radii but not across four-membered rings, and their means are over the atoms. The mean bond length averages each kind of bond's median. The formation energy is from the elements' crystals and molecules, whose runs had their own cutoff and k-meshes, with no correction. The electrons' responses are plain r²SCAN's. The spectrum is our DFT code's, of independent electrons on a 2×2×2 mesh, with the empty bands raised by HSE06's shift. Tauc's line is fitted where α is 100,000 to 400,000 per cm. The index is at 1550 nm, from that spectrum alone. The index leaves out the defects' absorption, below the Tauc gap or under 0.25 eV in r²SCAN. From that cut up to the foot of the range of Tauc's fit, or to 0.2 eV above the cut if that is higher, ε₂ is capped by a curve of Tauc's form, (1 − cut/E)², which is scaled to meet the spectrum there, so that ε₂ falls to zero with no step. That shape is a choice. The cut, and the share of ε₂ that the cap keeps, are the whole glass's. A nearly gapless cell's index can be a fifth from the others'. In plain r²SCAN this cell's gap is 0.27 eV at Γ, but 0.03 eV on the spectrum's mesh, so a gap at Γ overstates its band gap.", "check_against_measurements": {"summary": "Against measurements on chalcogenide films and glasses, this method's mean error, and its root-mean-square error in a change, were: density 3% low and 4% (32 cases, and 1 with no value); Young's modulus 14% low and 20% (32 cases); index 7% high and 11% (18 cases); dielectric constant κ 4% high and 24% (8 cases, and 2 with no value); Tauc gap 22% low and 29% (27 cases). Over amorphous materials of all sorts, they were 1% high and 2% for 50 bond lengths, and 1% high and 13% for 53 coordination numbers. Between like materials the Tauc gap did no better than predicting no change. There were too few cases to judge dielectric constant κ. No formation energy or thermal conductivity was compared. The check didn't have the cap on the spectrum, or our DFT code's relaxation, spectra and levels, so the errors with those are untested.", "properties": {"density": {"bar": "met", "least_change_taken_as_resolved": "10%"}, "Young's modulus": {"bar": "missed, with an error in a change of 20%, against a bar of 13% and 44% for predicting no change", "least_change_taken_as_resolved": "22%"}, "refractive index": {"bar": "missed, with an error in a change of 11%, against a bar of 3.5% and 22% for predicting no change", "least_change_taken_as_resolved": "13%"}, "mean bond length": {"bar": "missed, with an error in a change of 2.7% among films, against a bar of 2% and 22% for predicting no change", "least_change_taken_as_resolved": "4%"}, "mean coordination number": {"bar": "missed, with an error in a change of 13% (15% among films), against a bar of 10% and 69% for predicting no change", "least_change_taken_as_resolved": "17%"}}, "failed": {"Tauc gap, between like materials": "an error in a change of 29%, against a bar of 9% and 24% for predicting no change"}}, "atoms_in_the_cell": {"Sb": 42, "Te": 60}, "density_g_per_cm3": 5.906, "youngs_modulus_gpa": null, "mean_coordination": 2.608, "mean_bond_length_angstrom": 2.884, "formation_energy_ev_per_atom": 0.013, "refractive_index": 5.001, "tauc_gap_ev": 0.704, "bulk_modulus_gpa": null, "shear_modulus_gpa": null, "hse06_gap_between_levels_at_gamma_ev": 0.431, "failures": ["It gave no response to a field. As VASP had left it, its gap in r²SCAN is under 0.25 eV, which is too narrow for a finite field."], "structure_from_the_learned_potential": {"cubic_cell_side_angstrom": 15.094, "positions_angstrom": {"Sb": [[5.678, 0.014, 4.422], [0.24, 8.377, 11.411], [14.813, 8.4, 4.032], [1.526, 0.645, 10.057], [4.346, 4.135, 2.939], [0.338, 2.193, 6.046], [3.304, 8.352, 13.966], [8.002, 8.181, 3.461], [4.651, 6.712, 11.978], [0.308, 5.474, 3.357], [1.603, 13.736, 7.865], [9.353, 0.26, 6.97], [12.411, 11.468, 8.069], [14.843, 3.779, 11.48], [11.71, 11.003, 4.334], [7.277, 6.11, 13.187], [5.223, 10.827, 8.464], [3.564, 13.688, 15.049], [13.16, 2.72, 13.585], [9.99, 9.578, 11.744], [5.716, 11.269, 2.265], [5.461, 2.256, 14.17], [11.243, 13.936, 1.334], [5.787, 0.998, 9.739], [4.118, 3.189, 6.712], [1.937, 10.413, 1.132], [10.26, 7.626, 0.516], [12.265, 3.578, 3.132], [9.394, 1.723, 11.767], [8.707, 2.287, 3.313], [2.685, 11.444, 5.443], [1.593, 3.385, 14.96], [6.794, 13.634, 12.576], [13.936, 13.697, 11.173], [7.805, 8.677, 14.403], [11.941, 7.071, 6.918], [0.144, 5.705, 8.243], [8.269, 4.28, 8.814], [7.438, 8.068, 8.755], [14.622, 14.192, 3.611], [4.544, 7.178, 6.059], [2.543, 10.232, 11.887]], "Te": [[11.853, 8.053, 13.382], [14.19, 1.945, 9.422], [5.465, 12.425, 5.428], [2.772, 9.603, 7.68], [11.861, 0.368, 12.791], [2.771, 9.071, 3.767], [10.337, 2.528, 5.614], [9.052, 6.302, 6.808], [0.258, 11.74, 9.477], [14.475, 11.307, 4.886], [5.775, 9.425, 10.971], [11.759, 8.025, 4.229], [13.193, 11.661, 13.053], [2.177, 6.966, 9.944], [14.113, 14.833, 6.718], [9.697, 5.022, 3.218], [3.366, 1.584, 1.16], [8.147, 0.347, 14.248], [6.61, 9.259, 5.699], [10.63, 2.7, 9.182], [10.78, 4.288, 12.556], [8.402, 10.891, 9.337], [6.732, 3.218, 11.352], [6.407, 4.288, 0.994], [9.687, 11.429, 6.951], [14.77, 8.286, 7.119], [3.467, 4.001, 12.906], [0.709, 1.179, 13.375], [6.033, 14.147, 1.711], [4.324, 15.091, 12.369], [13.211, 5.862, 10.323], [10.429, 12.064, 13.041], [2.84, 0.804, 5.686], [6.998, 1.865, 7.135], [5.317, 5.83, 8.479], [11.825, 10.667, 1.53], [2.646, 6.049, 1.713], [0.814, 6.959, 13.81], [8.175, 14.473, 10.179], [10.661, 1.722, 1.242], [13.405, 5.414, 1.296], [5.208, 11.33, 14.526], [4.162, 13.135, 9.561], [3.141, 2.905, 9.369], [2.292, 12.88, 2.475], [8.423, 14.266, 4.429], [14.343, 9.291, 1.136], [8.584, 10.898, 2.451], [15.066, 2.046, 3.218], [12.053, 9.268, 9.81], [13.245, 4.754, 5.827], [5.983, 8.094, 1.443], [11.63, 13.649, 9.595], [11.786, 14.19, 4.099], [6.311, 5.494, 4.535], [2.224, 5.074, 5.814], [1.271, 12.026, 13.658], [8.871, 6.558, 10.756], [13.965, 14.157, 0.802], [9.846, 4.823, 0.073]]}}, "structure_relaxed_by_dft": {"cubic_cell_side_angstrom": 15.313, "positions_angstrom": {"Sb": [[5.816, 15.224, 4.456], [0.213, 8.671, 11.862], [15.169, 8.461, 4.237], [1.695, 0.637, 10.206], [4.433, 4.314, 3.102], [0.319, 2.023, 6.129], [3.413, 8.444, 14.106], [8.05, 8.261, 3.423], [4.357, 6.986, 11.744], [0.33, 5.289, 3.309], [1.754, 13.913, 8.059], [9.451, 0.351, 7.048], [12.71, 11.519, 8.31], [15.093, 3.766, 11.608], [11.921, 10.985, 4.382], [7.325, 6.377, 13.065], [5.38, 11.169, 8.5], [3.648, 13.992, 0.063], [13.487, 2.653, 13.759], [10.196, 9.707, 11.896], [5.802, 11.254, 2.094], [5.618, 2.424, 14.386], [11.253, 14.226, 1.541], [5.944, 0.986, 10.028], [4.152, 3.26, 6.85], [1.876, 10.637, 1.005], [10.19, 7.608, 0.401], [12.351, 3.621, 3.169], [9.591, 1.908, 11.973], [8.753, 2.481, 3.26], [2.743, 11.578, 5.492], [1.693, 3.305, 15.136], [7.139, 13.966, 13.0], [14.115, 13.868, 11.392], [7.882, 8.914, 14.523], [11.949, 7.324, 7.026], [15.298, 5.537, 8.136], [8.376, 4.341, 8.957], [7.491, 8.231, 8.864], [14.738, 14.405, 3.45], [4.61, 7.383, 6.126], [2.503, 10.437, 12.158]], "Te": [[11.995, 8.142, 13.726], [14.519, 1.814, 9.631], [5.503, 12.531, 5.423], [3.01, 9.826, 7.767], [12.029, 0.419, 12.926], [2.765, 9.208, 3.819], [10.231, 2.661, 5.656], [9.221, 6.412, 6.932], [0.357, 11.977, 9.732], [14.692, 11.2, 4.982], [5.786, 9.511, 10.992], [12.024, 8.076, 4.261], [13.369, 11.884, 13.348], [2.02, 7.271, 10.188], [14.418, 14.913, 6.842], [9.891, 5.082, 3.046], [3.58, 1.686, 1.157], [8.324, 0.618, 14.582], [6.729, 9.4, 5.654], [10.691, 2.741, 9.302], [11.131, 4.544, 12.644], [8.651, 10.978, 9.515], [6.867, 3.352, 11.499], [6.439, 4.466, 1.08], [10.045, 11.287, 7.139], [15.142, 8.241, 7.215], [3.512, 4.049, 13.104], [0.691, 1.114, 13.67], [6.084, 14.251, 1.759], [4.612, 15.263, 12.753], [13.47, 5.791, 10.43], [10.604, 12.132, 13.272], [2.886, 0.87, 5.846], [6.955, 1.65, 7.351], [5.339, 5.997, 8.553], [12.186, 10.944, 1.591], [2.576, 6.107, 1.807], [0.867, 7.174, 14.2], [8.366, 14.823, 10.531], [10.871, 1.83, 1.351], [13.652, 5.38, 1.306], [5.223, 11.573, 14.655], [4.304, 13.374, 9.76], [3.264, 2.934, 9.518], [2.192, 13.002, 2.497], [8.54, 14.413, 4.558], [14.523, 9.391, 1.103], [8.617, 10.944, 2.203], [15.279, 2.026, 3.271], [12.364, 9.379, 10.122], [13.153, 4.814, 6.356], [6.058, 8.191, 1.354], [11.839, 13.713, 9.777], [12.0, 14.356, 4.273], [6.436, 5.678, 4.608], [2.318, 5.139, 5.839], [1.249, 12.247, 13.94], [9.059, 6.667, 10.766], [13.929, 14.545, 0.768], [9.286, 4.948, 14.69]]}}, "structure_as_vasp_had_left_it": {"cubic_cell_side_angstrom": 15.313, "positions_angstrom": {"Sb": [[5.814, 15.246, 4.469], [0.185, 8.675, 11.9], [15.174, 8.441, 4.194], [1.668, 0.632, 10.209], [4.436, 4.296, 3.121], [0.306, 2.039, 6.132], [3.439, 8.491, 14.113], [8.058, 8.238, 3.461], [4.364, 7.033, 11.717], [0.334, 5.342, 3.312], [1.72, 13.928, 8.036], [9.46, 0.373, 7.086], [12.761, 11.554, 8.284], [15.078, 3.774, 11.623], [11.922, 10.967, 4.354], [7.316, 6.423, 13.052], [5.389, 11.216, 8.493], [3.665, 13.994, 0.083], [13.478, 2.648, 13.779], [10.227, 9.679, 11.855], [5.819, 11.251, 2.111], [5.624, 2.418, 14.388], [11.283, 14.214, 1.512], [5.912, 0.987, 10.032], [4.144, 3.27, 6.878], [1.889, 10.635, 0.986], [10.223, 7.583, 0.409], [12.369, 3.603, 3.186], [9.57, 1.89, 11.966], [8.745, 2.465, 3.257], [2.723, 11.568, 5.485], [1.703, 3.327, 15.143], [7.127, 13.945, 12.992], [14.077, 13.896, 11.403], [7.917, 8.935, 14.552], [11.975, 7.342, 7.021], [15.31, 5.536, 8.151], [8.35, 4.34, 8.945], [7.503, 8.239, 8.837], [14.738, 14.386, 3.497], [4.58, 7.402, 6.133], [2.48, 10.458, 12.145]], "Te": [[12.011, 8.109, 13.703], [14.495, 1.825, 9.635], [5.487, 12.546, 5.428], [3.023, 9.83, 7.777], [12.016, 0.402, 12.953], [2.785, 9.195, 3.804], [10.237, 2.667, 5.652], [9.232, 6.424, 6.931], [0.339, 11.985, 9.732], [14.687, 11.197, 4.988], [5.809, 9.542, 10.983], [12.052, 8.05, 4.235], [13.358, 11.884, 13.346], [1.988, 7.309, 10.189], [14.385, 14.932, 6.859], [9.897, 5.075, 3.053], [3.581, 1.683, 1.164], [8.321, 0.596, 14.579], [6.714, 9.412, 5.678], [10.679, 2.732, 9.297], [11.098, 4.515, 12.633], [8.685, 10.966, 9.458], [6.872, 3.356, 11.503], [6.449, 4.45, 1.103], [10.093, 11.228, 7.075], [15.156, 8.233, 7.177], [3.535, 4.076, 13.12], [0.698, 1.14, 13.654], [6.104, 14.254, 1.77], [4.601, 15.269, 12.757], [13.447, 5.796, 10.43], [10.584, 12.103, 13.261], [2.881, 0.872, 5.857], [6.944, 1.665, 7.347], [5.322, 6.001, 8.567], [12.203, 10.923, 1.557], [2.605, 6.116, 1.813], [0.91, 7.162, 14.223], [8.331, 14.801, 10.508], [10.876, 1.827, 1.355], [13.66, 5.361, 1.294], [5.242, 11.569, 14.662], [4.264, 13.4, 9.765], [3.237, 2.945, 9.546], [2.192, 13.001, 2.503], [8.538, 14.413, 4.588], [14.538, 9.353, 1.063], [8.633, 10.93, 2.225], [15.255, 1.971, 3.28], [12.417, 9.387, 10.087], [13.156, 4.804, 6.374], [6.08, 8.185, 1.369], [11.804, 13.707, 9.774], [11.974, 14.325, 4.263], [6.43, 5.679, 4.636], [2.299, 5.145, 5.847], [1.242, 12.271, 13.947], [9.062, 6.667, 10.757], [13.971, 14.536, 0.787], [9.253, 4.949, 14.684]]}}, "notes_on_the_results": {"why_null": "Values of youngs_modulus_gpa, bulk_modulus_gpa and shear_modulus_gpa that aren't known to be sound are left out."}, "run_times": ["melt and quench on a learned NEP in LAMMPS, and an anneal on PET-MAD-S 1.6, 6 runs (98 to 102 atoms): 981 to 1,382 s each on 4 vCPUs (AMD EPYC).", "r²SCAN+rVV10 relaxation in our DFT code, 5 runs (98 to 102 atoms): 75 to 80 s each on 8 vCPUs (AMD EPYC).", "r²SCAN optical spectrum and HSE06 levels in our DFT code, 5 runs (98 to 102 atoms): 133 to 476 s each on 16 vCPUs (AMD EPYC, Intel Xeon)."]}